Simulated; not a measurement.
{"formula": "BiIrS", "space_group": "P2_13", "property": "point defect", "of": {"defect": "Ir vacancy"}, "method": {"name": "HSE06 supercell at one k-point, with the atoms held where r²SCAN left them after a search in PBEsol, and corrected for its size", "program": "VASP 6.6.1, with our DFT code for the band gap and the permittivities, and pydefect 0.10.1 for the correction", "known_error": "This sort of defect wasn't checked systematically, but donors' levels deeper than 0.1 eV were 0.3 eV from measured ones on average, and anion vacancies' 0.5 eV."}, "notes": ["The remaining notes are on the crystal's structure and ground state.", "Without spin–orbit coupling, the gap in r²SCAN of a compound of Pb, Bi or Po can be far wider than the real one, as it is in PbTe and Bi₂Te₃.", "With spin–orbit coupling a gap in r²SCAN is usually too narrow, so it needn't be nearer the real one than the gap without."], "caution": "Some of these results are doubtful; see the notes after them.", "structure": {"cell": {"a": 6.185}, "sites": [["Bi", "4a", 0.3711, 0.3711, 0.3711], ["Ir", "4a", 0.0217, 0.0217, 0.0217], ["S", "4a", 0.6175, 0.6175, 0.6175]], "relaxed_in": "r²SCAN", "starting_structure": "a calculated one from the Materials Project"}, "values": {"host_band_gap_eV": 1.4}, "ground_state": {"method": "r²SCAN", "program": "our DFT code", "energy_above_hull_meV_per_atom": 0, "magnetic_order": "none"}, "notes_on_the_results": {"notes": ["Charges from +3 to −3 were calculated, in a supercell of 48 atoms whose images lie 10.7 Å apart. There, at one mean-value k-point, away from Γ, VASP relaxed 21 defect structures with PBEsol, and then, with r²SCAN, the best at each charge that the defect held. A relaxation stops, often at its first step in the second functional, once it is predicted to gain under 4 meV more in the first or 8 meV in the second, and that gain is counted. One that runs out of steps may have up to 50 meV left. The size correction (after Kumagai and Oba) uses a static permittivity of 26.", "VASP then ran HSE06 on seven of the defect's structures and on the perfect cell, with the atoms held. Those are the states that were stable in r²SCAN or might become so, and the hybrid hasn't tested any other charge. The valence-band top is the perfect cell's highest level, moved by r²SCAN's step from its k-point to the true top, and the gap of 1.4 eV is HSE06's by our DFT code. These values leave out spin–orbit coupling, which narrows the ground state's gap by 0.18 eV.", "The study in r²SCAN has these doubts. The energy at a charge of +2 turns on whether one of its orbitals shifts with a band edge from r²SCAN to HSE06, so neither that nor its levels are settled. A separate search, for the crystal's doping limits, found this defect lower, with a formation energy at the valence-band top of 2.83 eV at a charge of −1. So which charges are stable isn't settled, nor is any level or energy that this undercuts. Two or more of the vacancy's holes can bond the anions around it in many ways, and the search began from few of those. In our tests on cations' vacancies a wider one lowered some states by over 1 eV, and changed the stable charges of 25 of 38, mostly by adding a positive one low in the gap. So at the charges that hold that many holes the energy may be too high, and a stable charge or a level may be missing or wrong. Whether a charge more positive than +1 is stable isn't known, since that turns on an energy that this method can't give. The hybrid ran only on its structures, so a level beside a charge of +2, +1, 0, −1, −2 and −3 isn't settled here either.", "A carrier is widely spread in the hybrid. In so small a cell its exchange with itself and the size correction then make its level too deep, so that isn't settled. In our tests such acceptors came out 0.15 to 0.35 eV deeper than measured.", "A charge of +2 isn't counted, since its last carriers are probably the band's own, which only so small a cell holds near the defect.", "As the Fermi level rises through the gap, the defect's charge seems to go from +2 to +1, then 0, then −1, then −2, then −3. (+2/+1) isn't settled, and came out 0.04 eV above the valence-band top and 1.36 eV below the conduction-band bottom. (+1/0) isn't settled, and came out 0.42 eV above the valence-band top and 0.98 eV below the conduction-band bottom. (0/−1) isn't settled, and came out 0.60 eV above the valence-band top and 0.81 eV below the conduction-band bottom. (−1/−2) isn't settled, and came out 0.64 eV above the valence-band top and 0.76 eV below the conduction-band bottom. (−2/−3) isn't settled, and came out 0.84 eV above the valence-band top and 0.56 eV below the conduction-band bottom.", "Counting from the valence-band top, the study from r²SCAN's energies, in the same gap, has (+2/+1) at 0.16 eV; (+1/0) at 0.19 eV; (0/−1) at 0.35 eV; (−1/−2) at 0.42 eV; (−2/−3) at 0.61 eV. Not all of that study's levels are settled.", "At a charge of +1, its 3 nearest S (at first 2.46 Å away) move about 0.1 Å outwards, and its 3 nearest Bi (at first 2.69 Å away) move about 0.05 Å inwards. At a charge of 0, with one unpaired electron and 55% of the atoms' spin on two Bi and three Ir, its 3 nearest S (at first 2.46 Å away) move about 0.1 Å outwards, and its 3 nearest Bi (at first 2.69 Å away) move about 0.1 Å inwards. At a charge of +2, with one unpaired electron and 44% of the atoms' spin on two Ir, one S and one Bi, its 3 nearest S (at first 2.46 Å away) move about 0.1 Å outwards, and its 3 nearest Bi (at first 2.69 Å away) move about 0.05 Å inwards. At a charge of −1, its 3 nearest S (at first 2.46 Å away) move about 0.1 Å outwards, and its 3 nearest Bi (at first 2.69 Å away) move about 0.1 Å inwards. At a charge of −2, with one unpaired electron and 38% of the atoms' spin on one Bi and one Ir, its 3 nearest S (at first 2.46 Å away) move about 0.1 Å outwards, and its 3 nearest Bi (at first 2.69 Å away) move about 0.15 Å inwards.", "At a charge of +2, +1 and −1 a carrier has a wide orbital, which in so small a cell gains up to 0.14 eV too much by exchange with itself, so it may be bound that much less.", "This method has missed carriers that trap themselves on low-spin Co in its oxides, so it may miss one on Ir here, and a level near a band edge may in truth be deeper. That near the valence-band top, and at so high a charge, (+2/+1) may not lie in the gap at all, given the error of the correction for the cell's size."]}, "run_times": {"this_property": ["Our DFT code, r²SCAN single point (12 atoms, 54 k-points): 10 s on 4 vCPUs (AMD EPYC).", "Our DFT code, HSE06 single point with band energies (12 atoms, 54 k-points, bands at 4 k-points): 89 s on 16 vCPUs (AMD EPYC).", "Our DFT code, r²SCAN single point with band energies (12 atoms, 5×5×5 k-mesh, bands at 4 k-points): 10 s on 4 vCPUs (AMD EPYC).", "Our DFT code, r²SCAN DFPT Γ-point phonons, permittivity and Born charges with their ground state (12 atoms, 5×5×5 k-mesh, further k-points of its own for the field's response): 46 s on 16 vCPUs (AMD EPYC).", "pydefect, finite-size charge corrections, 30 runs: 2 to 3 s each on 4 vCPUs, summing to 61 s.", "Its runs, timed or not, include those on the perfect crystal, and the semilocal search for the defect's structures."]}}